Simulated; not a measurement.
{"material": "amorphous La₆₁Hf₂₀Al₁₉ oxide", "family": "amorphous high-κ oxides", "design": {"base": "La", "second": "Hf", "second_percent": 20, "third": "Al", "third_percent": 19, "fourth": null, "fourth_percent": 0, "nitrogen": 0}, "nominal_atomic_percent": {"Al": 7.31, "Hf": 7.69, "La": 23.46, "O": 61.54}, "method": "One cell of this glass, which learned potentials quenched from the melt and DFT then relaxed. One cell's values scatter about the glass's. Springs kept the hot anions from pairing. So fast a quench leaves more disorder than a real glass has, and the composition may really crystallise or unmix. VASP then calculated the cells in r²SCAN+rVV10 at one k-point, without spin. A cell counts as relaxed if no force is over 0.15 eV/Å. A learned potential proposes how the ions follow a strain or a field, and directions in which it slides are pinned. That can leave one cell's modulus a fifth too high. The moduli are Voigt's averages, an upper bound. Neighbours are counted within 1.32 times the cation's usual distance to its three nearest anions, and their means are over the cations. The mean bond length averages each kind of bond's median. The formation energy is from the elements' crystals and molecules, whose runs had their own cutoff and k-meshes, with no correction. The electrons' responses are plain r²SCAN's. The spectrum is of independent electrons on a finer mesh, with the empty bands raised by HSE06's shift. Tauc's line is fitted where α is 30,000 to 200,000 per cm, and no gap is given where it ends well below the cells' lowest transitions. The index is at 633 nm, from ε∞ in a finite field, with that spectrum's dispersion.", "check_against_measurements": {"summary": "Against measurements on dense films and bulk glasses of oxides and oxynitrides, this method's mean error, and its root-mean-square error in a change, were: density 1% low and 5% (45 cases); Young's modulus 18% low and 21% (29 cases); index 1% high and 3% (34 cases); dielectric constant κ 3% low and 37% (76 cases); Tauc gap 13% low and 23% (31 cases, and 1 with no value). Over amorphous materials of all sorts, they were 1% high and 2% for 50 bond lengths, and 1% high and 13% for 53 coordination numbers. No formation energy or thermal conductivity was compared.", "properties": {"density": {"bar": "met", "least_change_taken_as_resolved": "12%"}, "Young's modulus": {"bar": "missed, with an error in a change of 21% (23% among films), against a bar of 11% and 64% for predicting no change", "least_change_taken_as_resolved": "26%"}, "refractive index": {"bar": "missed, with an error in a change of 4.1% among films, against a bar of 3.5% and 19% for predicting no change", "least_change_taken_as_resolved": "7%"}, "dielectric constant κ": {"bar": "missed, with an error in a change of 37% (45% among films), against a bar of 15% and 90% for predicting no change", "least_change_taken_as_resolved": "57%"}, "Tauc gap": {"bar": "missed, with an error in a change of 23%, against a bar of 9% and 39% for predicting no change", "least_change_taken_as_resolved": "26%"}, "mean bond length": {"bar": "missed, with an error in a change of 2.7% among films, against a bar of 2% and 22% for predicting no change", "least_change_taken_as_resolved": "4%"}, "mean coordination number": {"bar": "missed, with an error in a change of 13% (15% among films), against a bar of 10% and 69% for predicting no change", "least_change_taken_as_resolved": "17%"}}}, "known_limit": "In the comparison with measurements, five of nine films with much La or Zr had a calculated κ of 1.6 to 1.8 times the measured one, though two of LaLuO₃ had a third too little. So a rise in κ that comes from adding either may not be real.", "atoms_in_the_cell": {"Al": 7, "Hf": 8, "La": 23, "O": 61}, "density_g_per_cm3": 6.309, "youngs_modulus_gpa": 79.735, "mean_coordination": 5.947, "mean_bond_length_angstrom": 2.304, "formation_energy_ev_per_atom": -3.63, "static_dielectric_constant": 20.169, "refractive_index": 1.994, "tauc_gap_ev": 5.423, "bulk_modulus_gpa": 82.505, "shear_modulus_gpa": 29.776, "electronic_dielectric_constant": 3.865, "hse06_gap_between_levels_at_gamma_ev": 5.097, "failures": [], "structure_from_the_learned_potential": {"cubic_cell_side_angstrom": 11.537, "positions_angstrom": {"Al": [[0.154, 8.956, 5.07], [3.97, 6.528, 8.93], [10.352, 3.845, 11.091], [1.187, 6.27, 3.969], [7.27, 11.241, 1.735], [4.125, 6.571, 4.142], [7.945, 1.749, 5.146]], "Hf": [[8.399, 0.198, 10.483], [7.304, 3.825, 9.062], [4.782, 8.892, 2.638], [1.119, 8.541, 8.386], [2.39, 1.926, 7.318], [5.329, 4.179, 6.254], [8.326, 9.8, 4.252], [7.766, 8.206, 1.335]], "La": [[9.244, 10.211, 7.541], [1.595, 5.394, 6.823], [5.635, 0.573, 8.319], [9.944, 1.642, 1.738], [5.12, 0.656, 4.346], [9.312, 6.399, 5.82], [3.638, 9.242, 6.104], [5.787, 2.267, 0.243], [7.221, 4.48, 3.411], [10.351, 6.165, 1.706], [2.077, 7.666, 0.448], [5.399, 5.929, 0.443], [5.432, 9.521, 10.435], [3.237, 0.281, 1.102], [10.581, 2.625, 8.07], [1.889, 3.673, 10.498], [0.432, 11.44, 10.19], [10.934, 9.978, 1.869], [1.529, 0.274, 4.477], [6.539, 7.402, 7.315], [10.734, 3.299, 4.711], [3.126, 3.746, 2.82], [9.703, 6.576, 9.477]], "O": [[0.695, 1.611, 6.363], [1.218, 9.357, 6.463], [1.114, 11.337, 0.896], [5.156, 9.768, 7.717], [3.611, 9.493, 1.076], [4.704, 5.61, 7.569], [9.528, 5.225, 3.872], [11.398, 5.253, 11.054], [5.667, 0.478, 2.056], [6.205, 4.282, 10.574], [7.808, 1.17, 0.718], [2.279, 1.299, 9.203], [1.946, 9.168, 10.077], [8.883, 7.366, 11.5], [4.608, 4.915, 4.371], [6.706, 9.669, 2.828], [8.816, 11.182, 2.684], [7.299, 1.81, 9.749], [9.818, 0.554, 9.021], [5.794, 8.196, 0.82], [8.756, 8.039, 7.982], [6.014, 2.984, 7.76], [4.877, 0.31, 10.514], [2.895, 7.504, 7.886], [5.37, 7.351, 9.607], [3.998, 6.944, 2.392], [3.449, 3.354, 6.385], [10.729, 4.671, 6.655], [5.034, 7.981, 4.602], [0.201, 6.828, 8.254], [10.148, 9.824, 5.241], [1.383, 3.612, 8.236], [6.33, 2.602, 5.076], [3.85, 10.285, 3.819], [9.301, 3.949, 9.679], [9.594, 3.893, 1.12], [11.377, 2.445, 10.809], [7.775, 8.433, 5.54], [3.207, 2.705, 0.635], [3.472, 0.423, 6.339], [7.37, 10.653, 9.109], [3.19, 1.547, 3.322], [8.637, 2.444, 3.671], [10.068, 11.335, 0.043], [1.244, 4.579, 4.516], [11.516, 8.119, 0.816], [5.398, 3.984, 1.852], [7.486, 10.159, 0.277], [6.972, 5.399, 5.651], [9.103, 2.168, 6.378], [7.285, 6.339, 1.953], [7.801, 5.587, 8.263], [2.573, 6.891, 4.88], [11.459, 7.221, 4.805], [1.193, 6.066, 2.244], [11.06, 9.67, 8.798], [0.877, 9.736, 3.691], [9.167, 8.443, 2.796], [7.493, 11.536, 5.204], [3.18, 5.843, 10.381], [0.065, 1.552, 3.37]]}}, "structure_relaxed_by_dft": {"cubic_cell_side_angstrom": 11.506, "positions_angstrom": {"Al": [[0.173, 8.937, 5.033], [3.954, 6.495, 8.906], [10.298, 3.801, 11.049], [1.205, 6.247, 3.939], [7.267, 11.201, 1.745], [4.134, 6.546, 4.099], [7.942, 1.736, 5.142]], "Hf": [[8.337, 0.188, 10.458], [7.222, 3.787, 9.044], [4.777, 8.872, 2.622], [1.173, 8.565, 8.359], [2.389, 1.962, 7.279], [5.33, 4.182, 6.216], [8.308, 9.765, 4.244], [7.759, 8.171, 1.326]], "La": [[9.197, 10.223, 7.514], [1.574, 5.43, 6.813], [5.526, 0.559, 8.327], [9.969, 1.615, 1.733], [5.112, 0.658, 4.363], [9.279, 6.467, 5.73], [3.644, 9.197, 6.064], [5.747, 2.239, 0.276], [7.221, 4.438, 3.389], [10.327, 6.11, 1.686], [2.114, 7.6, 0.432], [5.395, 5.887, 0.443], [5.326, 9.5, 10.45], [3.199, 0.272, 1.161], [10.544, 2.644, 8.054], [1.89, 3.666, 10.471], [0.436, 11.457, 10.151], [10.888, 9.898, 1.791], [1.519, 0.293, 4.465], [6.542, 7.408, 7.377], [10.706, 3.311, 4.726], [3.049, 3.737, 2.84], [9.692, 6.519, 9.43]], "O": [[0.678, 1.607, 6.352], [1.267, 9.315, 6.391], [1.064, 11.328, 0.909], [5.078, 9.752, 7.74], [3.62, 9.468, 1.046], [4.701, 5.577, 7.563], [9.522, 5.205, 3.839], [11.342, 5.205, 11.003], [5.666, 0.452, 2.085], [6.045, 4.22, 10.505], [7.796, 1.159, 0.741], [2.339, 1.343, 9.168], [2.019, 9.15, 10.053], [8.916, 7.388, 11.462], [4.62, 4.9, 4.338], [6.705, 9.632, 2.833], [8.823, 11.132, 2.685], [7.216, 1.792, 9.749], [9.738, 0.583, 8.992], [5.787, 8.156, 0.837], [8.802, 8.004, 7.911], [5.995, 2.937, 7.697], [4.808, 0.309, 10.565], [2.914, 7.479, 7.833], [5.318, 7.331, 9.623], [3.966, 6.925, 2.355], [3.444, 3.366, 6.326], [10.662, 4.737, 6.682], [5.038, 7.956, 4.552], [0.247, 6.863, 8.311], [10.118, 9.739, 5.273], [1.377, 3.619, 8.193], [6.34, 2.599, 5.041], [3.817, 10.263, 3.78], [9.219, 3.902, 9.668], [9.558, 3.841, 1.116], [11.335, 2.415, 10.753], [7.685, 8.457, 5.55], [3.143, 2.719, 0.672], [3.478, 0.439, 6.326], [7.308, 10.596, 9.096], [3.204, 1.549, 3.343], [8.661, 2.408, 3.668], [10.031, 11.279, 0.018], [1.241, 4.582, 4.549], [0.025, 8.03, 0.805], [5.399, 3.975, 1.845], [7.47, 10.119, 0.293], [6.968, 5.399, 5.644], [9.078, 2.172, 6.382], [7.321, 6.276, 1.888], [7.697, 5.603, 8.357], [2.587, 6.885, 4.838], [11.448, 7.208, 4.746], [1.229, 5.945, 2.224], [11.122, 9.768, 8.686], [0.832, 9.756, 3.644], [9.146, 8.372, 2.82], [7.501, 11.498, 5.219], [3.132, 5.812, 10.336], [0.169, 1.696, 3.329]]}}, "run_times": ["melt and quench on the learned potential PET-MAD-S 1.6 (with VASP's single points, to correct its pressure), 6 runs (96 to 101 atoms): 3,676 to 7,385 s each on 4 vCPUs (AMD EPYC, Intel Xeon).", "r²SCAN+rVV10 relaxation in VASP, 6 runs (96 to 101 atoms): 611 to 2,107 s each on 16 vCPUs (AMD EPYC, Intel Xeon).", "r²SCAN response to a field in VASP, 4 runs (99 to 101 atoms): 2,845 to 3,979 s each on 16 vCPUs (AMD EPYC).", "r²SCAN+rVV10 force constants in VASP, 4 runs (99 to 101 atoms): 708 to 1,812 s each on 16 vCPUs (AMD EPYC, Intel Xeon).", "r²SCAN+rVV10 elastic constants in VASP, 6 runs (96 to 101 atoms): 1,359 to 4,608 s each on 16 vCPUs (AMD EPYC, Intel Xeon).", "HSE06 levels in VASP, 4 runs (99 to 101 atoms): 327 to 755 s each on 16 vCPUs (AMD EPYC, Intel Xeon).", "r²SCAN optical spectrum in VASP, 4 runs (99 to 101 atoms): 1,370 to 1,647 s each on 16 vCPUs (AMD EPYC)."]}